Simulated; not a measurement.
{"formula": "Li4GeO4", "space_group": "Cmcm", "property": "dielectric response", "method": {"name": "r²SCAN perturbation theory, at 0 K", "program": "dft", "known_error": "In our tests against measurements, in r²SCAN, electronic permittivities of main-group and closed-shell compounds were typically 4% too high (65 crystals), and static ones under 20 were 4% off (85, mostly measured at room temperature)."}, "notes": ["The indices and the reflectance, at normal incidence, hold well below the gap and above the vibrations, and the polarisability is by Clausius and Mossotti's relation. A single permittivity is a mean over directions, and the single index and the reflectance follow from the mean electronic permittivity. The principal indices are listed lowest first, and the birefringence is their spread.", "Tensors have x along a and y in the plane of a and b, and a Born tensor is that of the atom at its site's listed position, with a row for each direction of the field. An element's sites are numbered in the structure's order.", "The listed frequencies are harmonic, at Γ and transverse, with each degenerate set given once. Stability away from Γ wasn't calculated.", "The remaining notes are on the crystal's structure and ground state.", "The gap in r²SCAN is typically 20 to 30% too narrow, by our tests."], "caution": "The crystal's structure or ground state is in some doubt; see the notes after the results.", "structure": {"cell": {"a": 7.754, "b": 7.307, "c": 6.038}, "sites": [["Li", "8e", 0.1612, 0, 0], ["Li", "8g", 0.1474, 0.2721, 0.25], ["Ge", "4c", 0, 0.6601, 0.25], ["O", "8f", 0, 0.2042, 0.5067], ["O", "8g", 0.1951, 0.5366, 0.25]], "relaxed_in": "r²SCAN", "starting_structure": "a measured one from the Crystallography Open Database"}, "values": {"static_permittivity": 6.81, "electronic_permittivity": 2.8, "ionic_permittivity": 4.01, "refractive_index": 1.67, "principal_refractive_indices": [1.657, 1.673, 1.693], "birefringence": 0.036, "reflectance_below_the_gap": 0.064, "electronic_polarisability_Å3_per_formula_unit": 7.66, "static_permittivity_tensor": [[7.37, 0, 0], [0, 6.54, 0], [0, 0, 6.53]], "electronic_permittivity_tensor": [[2.87, 0, 0], [0, 2.74, 0], [0, 0, 2.8]], "born_charges_e": [{"site": "Li1", "mean": 1.0, "tensor": [[1.09, 0, 0], [0, 1.01, 0.13], [0, -0.08, 0.91]]}, {"site": "Li2", "mean": 1.03, "tensor": [[1.02, -0.17, 0], [-0.09, 0.99, 0], [0, 0, 1.09]]}, {"site": "Ge", "mean": 2.85, "tensor": [[2.82, 0, 0], [0, 2.7, 0], [0, 0, 3.02]]}, {"site": "O1", "mean": -1.75, "tensor": [[-1.55, 0, 0], [0, -1.69, -0.25], [0, -0.34, -2.03]]}, {"site": "O2", "mean": -1.7, "tensor": [[-1.97, 0.29, 0], [0.34, -1.66, 0], [0, 0, -1.48]]}], "infrared_active_frequencies_cm-1": [260, 261, 308, 326, 346, 355, 369, 393, 432, 446, 468, 477, 500, 562, 568, 604, 689, 727, 744, 764], "permittivity_that_each_adds": [0.0, 0.29, 0.02, 0.05, 0.37, 0.26, 0.0, 0.74, 0.72, 0.49, 0.07, 0.11, 0.2, 0.17, 0.01, 0.03, 0.2, 0.13, 0.16, 0.0], "other_optical_frequencies_cm-1": [112, 137, 177, 188, 206, 274, 285, 287, 299, 301, 320, 369, 379, 390, 399, 407, 448, 453, 496, 497, 503, 503, 507, 547, 575, 577, 586, 691, 714, 728, 759], "highest_polar_longitudinal_frequency_cm-1": 843}, "measured": ["Measured: highest zone-centre phonon 763 cm⁻¹ (powder, Raman at room temperature).", "Measured: highest zone-centre phonon 762.1 cm⁻¹ (powder, Raman at room temperature).", "Measured: static permittivity 6.99 (powder, Hakki-Coleman microwave resonator)."], "ground_state": {"method": "r²SCAN", "program": "dft", "energy_above_hull_meV_per_atom": 0, "magnetic_order": "none"}, "notes_on_the_results": {"notes": ["Of the 4.01 that the ions add to the mean permittivity, 0.74 comes from the vibration at 393 cm⁻¹ (kinetic energy 79% Li and 21% O), 0.72 from that at 432 cm⁻¹ (59% Li and 41% O) and 0.49 from that at 446 cm⁻¹ (60% Li and 39% O). The lowest vibration that adds 0.1 or more is at 261 cm⁻¹ (59% O and 37% Li), and adds 0.29. The polar vibrations' mean frequency, weighted by what each adds and taken over inverse squares, is 406 cm⁻¹.", "The lowest optical vibration's kinetic energy is 77% O and 22% Li, and the highest one's 86% O and 13% Li.", "The structure's symmetry forbids piezoelectricity.", "The remaining notes are on the crystal's structure and ground state.", "Learned potentials relaxed some other structures of this formula and put them higher, and DFT didn't calculate them, so one may still be lower."]}, "run_times": {"this_property": ["r²SCAN DFPT Γ-point phonons, permittivity and Born charges with their ground state (18 atoms, 60 k-points, further k-points of its own for the field's response): 24 s on 16 vCPUs (AMD EPYC)."]}}